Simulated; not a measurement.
{"formula": "C15H13F", "space_group": "Cc", "property": "point defect", "of": {"defect": "H vacancy", "site": ["H", "4a", 0.2969, 0.2904, 0.1651]}, "method": {"name": "HSE06 supercell at one k-point, with the atoms held where r²SCAN+rVV10 left them after a search in PBEsol, and corrected for its size", "program": "VASP 6.6.1, with our DFT code for the band gap and the permittivities, our DFT code for the search for higher spins, and pydefect 0.10.1 for the correction"}, "notes": ["Only the nearest neighbours are listed, so longer bonds may be left out.", "The remaining notes are on the crystal's structure and ground state.", "In a crystal of molecules, the gap in r²SCAN+rVV10 was typically 35 to 45% narrower than by G₀W₀ in our tests."], "caution": "Some of these results are doubtful; see the notes after them.", "values": {"host_band_gap_eV": 4.23, "stable_charges": [1, 0, -1], "transition_levels": [{"charges": "+1/0", "above_valence_band_eV": 0.49, "below_conduction_band_eV": 3.73}, {"charges": "0/-1", "above_valence_band_eV": 3.07, "below_conduction_band_eV": 1.15}]}, "structure": {"cell": {"a": 7.68, "b": 17.236, "c": 8.01, "beta": 92.86}, "sites": [["C", "4a", 0, 0.0322, 0], ["C", "4a", 0.0069, 0.2703, 0.5576], ["C", "4a", 0.0523, 0.0901, 0.1128], ["C", "4a", 0.1819, 0.2661, 0.5575], ["C", "4a", 0.2371, 0.1378, 0.7001], ["C", "4a", 0.2416, 0.3942, 0.4235], ["C", "4a", 0.2718, 0.1904, 0.5732], ["C", "4a", 0.291, 0.3361, 0.5386], ["C", "4a", 0.3241, 0.0671, 0.7116], ["C", "4a", 0.3456, 0.4591, 0.4036], ["C", "4a", 0.3718, 0.291, 0.0524], ["C", "4a", 0.3987, 0.1708, 0.4608], ["C", "4a", 0.4499, 0.3443, 0.6307], ["C", "4a", 0.4456, 0.0472, 0.596], ["C", "4a", 0.4832, 0.0997, 0.4706], ["H", "4a", 0.0118, 0.5084, 0.1038], ["H", "4a", 0.0791, 0.4145, 0.8805], ["H", "4a", 0.0804, 0.0188, 0.4859], ["H", "4a", 0.1743, 0.0848, 0.1859], ["H", "4a", 0.1223, 0.3877, 0.3472], ["H", "4a", 0.1433, 0.1525, 0.792], ["H", "4a", 0.2793, 0.2795, 0.9469], ["H", "4a", 0.2969, 0.2904, 0.1651], ["H", "4a", 0.2977, 0.028, 0.813], ["H", "4a", 0.3077, 0.5024, 0.3105], ["H", "4a", 0.4306, 0.212, 0.3648], ["H", "4a", 0.4273, 0.3485, 0.0385], ["H", "4a", 0.4933, 0.2989, 0.717], ["F", "4a", 0.4316, 0.1583, 0.058]], "relaxed_in": "r²SCAN+rVV10", "starting_structure": "a measured one from the Crystallography Open Database"}, "ground_state": {"method": "r²SCAN+rVV10", "program": "our DFT code", "energy_above_hull_meV_per_atom": 170, "magnetic_order": "none"}, "notes_on_the_results": {"notes": ["Charges from +3 to −1 were calculated, in a supercell of 116 atoms whose images lie 9.4 Å apart. There, at one mean-value k-point, away from Γ, VASP relaxed eleven defect structures with PBEsol, and then, with r²SCAN+rVV10, the best at each charge that the defect held. A relaxation stops, often at its first step in the second functional, once it is predicted to gain under 4 meV more in the first or 8 meV in the second, and that gain is counted. One that runs out of steps may have up to 50 meV left. The size correction (after Kumagai and Oba) uses a static permittivity of 2.8 to 3.3 by axis. Of three sites it is on the one that is lowest at a charge of +1, by 2.00 and 2.10 eV in PBEsol. Its other charges were started only there, and on another site its levels may differ. Of the 13 sites that H has, only three were calculated.", "VASP then ran HSE06 on three of the defect's structures and on the perfect cell, with the atoms held. Those are the states that were stable in r²SCAN or might become so, and the hybrid hasn't tested any other charge. The valence-band top is the perfect cell's highest level, moved by r²SCAN's step from its k-point to the true top, and the gap of 4.2 eV is HSE06's by our DFT code.", "The study in r²SCAN doesn't give +1 as a stable charge. In the hybrid, our test of the orbitals doesn't show the last carriers there to be the band's own. They may still lie largely on the host's atoms, so that charge is less sure.", "As the Fermi level rises through the gap, the defect's charge goes from +1 to 0, then −1. (+1/0) lies 0.49 eV above the valence-band top and 3.73 eV below the conduction-band bottom. (0/−1) lies 3.07 eV above the valence-band top and 1.15 eV below the conduction-band bottom.", "At a charge of +1, its nearest C (at first 1.09 Å away) moves about 0.2 Å outwards. At a charge of 0, with one unpaired electron and 46% of the atoms' spin on two C, its nearest C (at first 1.09 Å away) moves about 0.1 Å outwards. At a charge of −1, one H atom nearby moves 1.0 Å, to lie between two empty sites, and then has 1 C at 1.08 Å.", "Where a closed shell's last filled and first empty orbitals lay close in energy and were at least partly localised, our DFT code relaxed it in r²SCAN+rVV10 both without spin and as a triplet. For the charge of +1, where they lay 0.31 eV apart, the triplet puts a hole into the valence band, and so isn't counted as a state of the defect; its total energy is 0.53 eV higher than the closed shell's. Our DFT code then ran HSE06 on both spins, each held at its own structure in r²SCAN+rVV10. In HSE06 the triplet at +1 puts a carrier into a band. At the closed shell's structure instead, the triplet puts a carrier into a band. No state with opposed spins and no net moment was sought.", "HSE06 often makes so wide a gap too narrow, by a few tenths of an eV or, in the widest, by over 2 eV, so levels may lie further from one edge or both than is given, and one just inside the true gap may be missed.", "The remaining notes are on the crystal's structure and ground state.", "Its volume ends 6% smaller than in the measured structure from which it began. The calculation leaves out thermal and zero-point expansion."], "on_the_method": {"known_error": "This sort of defect wasn't checked systematically, but donors' levels deeper than 0.1 eV were 0.3 eV from measured ones on average, and anion vacancies' 0.5 eV."}}, "run_times": {"this_property": ["Our DFT code, r²SCAN single point, 2 runs (58 atoms): 8 s (3×3×3 k-mesh) and 33 s (90 k-points) on 16 vCPUs.", "Our DFT code, r²SCAN single point with band energies, 3 runs (58 atoms): from 10 s (36 k-points, bands at 4 k-points) to 32 s (3×3×3 k-mesh, bands at 65 k-points) on 16 vCPUs (AMD EPYC), summing to 56 s.", "Our DFT code, HSE06 single point with band energies (58 atoms, 12 k-points, bands at 2 k-points): 2.3 min on 16 vCPUs (AMD EPYC).", "Our DFT code, r²SCAN DFPT Γ-point phonons, permittivity and Born charges with their ground state (58 atoms, 3×3×3 k-mesh, further k-points of its own for the field's response): 3.0 min on 16 vCPUs (AMD EPYC).", "pydefect, finite-size charge corrections, 15 runs: 2 to 5 s each on 4 vCPUs, summing to 40 s.", "Our DFT code, r²SCAN+rVV10 relaxation of a supercell's atoms, to compare its spins, 2 runs (115 atoms, 1 k-point): 2.6 min (4 steps) and 8.1 min (spin-polarised, 6 steps) on 4 vCPUs (Intel Xeon).", "Our DFT code, HSE06 single point of a supercell, to compare its spins, 3 runs (115 atoms, 1 k-point): from 3.3 min to 26 min (spin-polarised) on 4 vCPUs (Intel Xeon), summing to 37 min.", "Its runs, timed or not, include those on the perfect crystal, and the semilocal search for the defect's structures."]}}